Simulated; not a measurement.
{"formula": "Mn2CrGeS6", "space_group": "R3", "property": "lattice thermal conductivity", "of": {"temperature_K": 300}, "method": {"name": "the phonons' Boltzmann equation with three-phonon, four-phonon and isotope scattering but none by electrons or spins, and wave-like tunnelling between branches, on forces from r²SCAN", "program": "The DFT code, phono3py 4.13 and FourPhonon 1.3, with our own scripts for the force constants", "known_error": "In our test on six metals, against the lattice's part in published calculations that have the electrons' scattering, three came within 15% and three were about 2 to 4 times too high, and four carbides and nitrides that we checked for their high values were 4 to 9 times too high."}, "notes": ["The crystal is taken as perfectly ordered, and any mixing of its elements on one kind of site, as in a solid solution, would usually lower the conductivity, and greatly if their masses differ widely.", "The conductivity is a mean over directions, for the perfect lattice as it is at 0 K, whether or not that survives to this temperature.", "The force constants were fitted to the forces in 142 randomly displaced supercells, without the long-range forces of Born charges, which need a gap.", "The forces are those of the ferromagnetic state that was calculated, at 0 K. Heat that the spins carry is left out, and so is their scattering of phonons. That scattering would lower the lattice's part, above all where the spins are disordered.", "In r²SCAN the crystal has no gap, or one of under 0.1 eV. Heat that electrons carry, which is most of a good metal's, is left out, and so is their scattering of phonons. In our test, InAs, InSb and black phosphorus, whose calculated gaps are under 0.1 eV, came within 13% of their measured conductivities. Cu, TiC and θ-TaN came within 15% of the lattice's part in published calculations that have that scattering, but W was 4 times as high. Al was about 2 to 3.5 times as high as published even without it. TiN, HfN, TaC and NbC, which were checked for their high values, were 4 to 9 times as high as published lattice parts.", "The strongest bonds set the cubic forces' share, which says little of a loosely held atom.", "The carriers' medians are weighted by the heat that each mode carries, and that of the free path needn't be the product of the other two. These medians follow whichever modes still carry the heat, so more scattering can raise them.", "Branches are counted from the lowest at each wavevector.", "The phonons' mesh has 1,089 wavevectors, and a listed mode's share of the heat is that of all its equivalent wavevectors together. The modes nearest Γ also stand for the longer waves that the mesh misses, so their shares, and those of the lowest frequencies, depend on the mesh.", "Tunnelling between branches is in the conductivity, and is left out of the shares of the heat and of the medians.", "An element's sites are numbered in the order in which the structure lists them.", "The heat capacity and the diffusivity too are the vibrations' alone.", "The supercells' electrons are smeared by 0.2 eV, which weakens any anomaly that comes from the Fermi surface.", "Wavevectors q are in the reciprocal axes of the conventional cell.", "The remaining notes are on the crystal's structure and ground state.", "Without a U, r²SCAN can turn an insulating sulfide or selenide with moments into a metal, as r²SCAN did GaV₄S₈ in our tests, though most such metals had no gap in HSE06 either.", "r²SCAN can give a metal moments that are too large, or that the real one lacks, and can choose the wrong order."], "values": {"conductivity_W_per_m_K": 3.3, "conductivity_by_axis_W_per_m_K": {"a": 3.3, "b": 3.3, "c": 3.3}, "isotopically_pure_conductivity_W_per_m_K": 3.3, "conductivity_in_100_nm_grains_W_per_m_K": 2.3, "frequency_below_which_heat_is_carried_in_100_nm_grains_cm-1": {"50%": 69, "90%": 161}, "percent_of_heat_by_the_lowest_three_branches_in_100_nm_grains": 73, "lattice_thermal_diffusivity_mm2_per_s": 1.6, "isochoric_heat_capacity_MJ_per_m3_K": 2.1, "heat_carriers": {"median_free_path_nm": 31, "median_speed_km_per_s": 2.9, "median_lifetime_ps": 8.7, "percent_of_heat_capacity_that_carries_half_the_heat": 0.65}, "frequency_below_which_heat_is_carried_cm-1": {"50%": 57, "90%": 146}, "percent_of_heat_by_frequency_cm-1": {"0 to 20": 5, "20 to 40": 29, "40 to 60": 20, "60 to 80": 19, "80 to 100": 7, "100 to 120": 4, "120 to 140": 4, "140 to 160": 4, "160 to 180": 2, "180 to 200": 1, "over 200": 4}, "percent_of_heat_by_branch": {"1": 24, "2": 25, "3": 31, "4": 2, "5": 2, "6": 3, "7 to 30": 13}, "modes_that_carry_the_most_heat": [{"branch": 3, "at": "q = (1/11, 0, 0)", "equivalent_wavevectors": 6, "frequency_cm-1": 34, "speed_km_per_s": 5.8, "lifetime_ps": 38, "percent_of_heat": 8.9}, {"branch": 3, "at": "q = (0, 0, 1/3)", "equivalent_wavevectors": 2, "frequency_cm-1": 38, "speed_km_per_s": 5.5, "lifetime_ps": 42, "percent_of_heat": 4.0}, {"branch": 2, "at": "q = (1/11, 0, 0)", "equivalent_wavevectors": 6, "frequency_cm-1": 19, "speed_km_per_s": 3.3, "lifetime_ps": 39, "percent_of_heat": 2.9}, {"branch": 1, "at": "q = (1/11, 0, 1/3)", "equivalent_wavevectors": 6, "frequency_cm-1": 27, "speed_km_per_s": 3.0, "lifetime_ps": 43, "percent_of_heat": 2.8}, {"branch": 2, "at": "q = (0, 1/11, 1/3)", "equivalent_wavevectors": 6, "frequency_cm-1": 27, "speed_km_per_s": 3.1, "lifetime_ps": 40, "percent_of_heat": 2.7}, {"branch": 3, "at": "q = (1/11, 1/11, 0)", "equivalent_wavevectors": 6, "frequency_cm-1": 58, "speed_km_per_s": 5.6, "lifetime_ps": 15, "percent_of_heat": 2.6}, {"branch": 1, "at": "q = (1/11, 0, 0)", "equivalent_wavevectors": 6, "frequency_cm-1": 17, "speed_km_per_s": 3.1, "lifetime_ps": 38, "percent_of_heat": 2.5}, {"branch": 3, "at": "q = (1/11, 0, 1/3)", "equivalent_wavevectors": 6, "frequency_cm-1": 50, "speed_km_per_s": 5.4, "lifetime_ps": 12, "percent_of_heat": 2.5}], "heat_capacity_weighted_anharmonic_linewidth_percent_of_frequency": 2.0, "cubic_forces_at_classical_thermal_displacements_percent_of_harmonic": 19, "four_phonon_percent_of_heat_carrying_phonons_scattering": 5, "tunnelling_percent_of_conductivity": 9}, "structure": {"cell": {"a": 6.144, "c": 16.541}, "sites": [["Mn", "3a", 0, 0, 0], ["Mn", "3a", 0, 0, 0.4958], ["Cr", "3a", 0, 0, 0.6891], ["Ge", "3a", 0, 0, 0.1954], ["S", "9b", -0.0015, 0.6861, 0.0916], ["S", "9b", 0.0147, 0.3083, 0.5933]], "relaxed_in": "r²SCAN", "starting_structure": "a calculated one from the Alexandria database"}, "ground_state": {"method": "r²SCAN", "program": "dft", "energy_above_hull_meV_per_atom": 130, "magnetic_order": "ferromagnetic"}, "notes_on_the_results": {"notes": ["The conductivity would be 5% higher without four-phonon scattering, and unchanged in the relaxation-time approximation.", "Our own correction for the longest sound waves, which phono3py's mesh samples poorly, gives 12% of the conductivity.", "The grains' walls are taken to scatter every phonon. The conductivity in grains includes 0.29 W/(m K) of tunnelling, which was calculated again with the walls' scattering added to the modes' widths.", "Tunnelling isn't calculated again for the mean values without four-phonon scattering and with one isotope of each element, but is held at 0.29 W/(m K).", "By the fitted force constants, the lowest optical mode at Γ is 99 cm⁻¹, moving the atoms mostly along c, with 50% of its kinetic energy on Ge, 28% on Mn (23% on Mn2) and 18% on S; and the lowest mode of the waves that double the cell, at q = (1/2, 0, 1/2), is 77 cm⁻¹, moving the atoms mostly along c, with 55% of its kinetic energy on Ge, 23% on S (15% on S1) and 22% on Mn (18% on Mn1). A mode can be low because its atoms are heavy, so these shares needn't show which atom is held most loosely.", "A separate calculation of its harmonic spectrum, by frozen waves, found no imaginary mode at its own wavevectors."]}, "run_times": {"this_property": ["Drawing of randomly displaced supercells: 1 s on 4 vCPUs (Intel Xeon).", "r²SCAN single point, 146 runs (spin-polarised): from 16 s (30 atoms, 32 k-points) to 3.2 min (50 atoms, 72 k-points) on 16 vCPUs, summing to 2.5 h.", "phono3py and FourPhonon, phonon Boltzmann transport with three-phonon scattering and randomly sampled four-phonon processes, after a fit of force constants to given forces (10 atoms, 1,089 three-phonon q-points): 4.7 min on 16 vCPUs (AMD EPYC).", "Together these used 41 vCPU-hours."]}}